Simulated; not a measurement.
{"series": "surface segregation, as the face changes (dopant: Sb; its sublattice: anion sites; crystal: GaN; cover: H)", "what_changes": "the face", "about": "These values are gathered from the members' own records, and the series may have further members that aren't given here. A pair of members is compared in the methods that have both. The methods disagree on it if two put it in opposite orders, each by more than any stated margin, and it's otherwise too close to tell if one is within that margin. Signs are counted likewise. A percentage is null where the mean size is within the margin. Agreement between methods doesn't show that they're right.", "quantities": [{"quantity": "the segregation energy from a deep layer to the lowest site in the outermost layer of the atoms that it replaces, with any cover left in place, in eV", "methods_and_checks": ["Plane-wave PAW DFT on slabs in the DFT code, with no zero-point terms. The structures were relaxed with r²SCAN+rVV10, and any other method is a single point on those. This sort of step missed our check against measurements. Against 6 measured segregation enthalpies on Si(001) and Ge(001), r²SCAN+rVV10 was off by 0.29 eV on average (53% of their mean size), and too low in 4. On the same structures the error was 0.30 eV (53%) in HSE06-D3(BJ), 0.26 eV (47%) in rev-vdW-DF2, 0.28 eV (51%) in RPBE. Of 9 differences over 0.3 eV between those cases, r²SCAN+rVV10 had the right sign in 8, and was off by 0.39 eV (72%) on average. The references are all one laboratory's, from growth that may not have reached equilibrium, and no compound was checked. RPBE has no dispersion term, so can put a state that dispersion binds, as it does a large adsorbed molecule, far too high. The methods' agreement is therefore also counted without it. "], "members": [{"member": "(000-1), with one top atom in four uncovered", "note": "Its own record lists a doubt.", "r²SCAN+rVV10": -4.74, "HSE06-D3(BJ)": -4.5, "rev-vdW-DF2": -4.57, "RPBE": -4.69, "ωB97M-V": -4.72}, {"member": "(0001), with one top atom in four uncovered", "note": "Other bonds changed too, so its value isn't this step's."}, {"member": "(0001)-2×2 with N adatoms", "note": "Its own record lists a doubt.", "r²SCAN+rVV10": -5.81, "HSE06-D3(BJ)": -5.5, "rev-vdW-DF2": -5.56, "RPBE": -5.72, "ωB97M-V": -5.81}], "agreement": {"margin": 0.03, "all methods but RPBE": {"on_each_member's_sign": {"agree": 2, "disagree": 0}, "on_each_pair's_order": {"agree": 1, "disagree": 0}}, "all methods": {"on_each_member's_sign": {"agree": 2, "disagree": 0}, "on_each_pair's_order": {"agree": 1, "disagree": 0}}, "HSE06-D3(BJ) against r²SCAN+rVV10": {"on_each_member's_sign": {"agree": 2, "disagree": 0}, "on_each_pair's_order": {"agree": 1, "disagree": 0}, "mean_difference": 0.275, "mean_absolute_difference_as_percent_of_the_mean_size": 5.2, "mean_absolute_difference_in_changes_between_members_as_percent_of_their_mean_size": 6.5}, "rev-vdW-DF2 against r²SCAN+rVV10": {"on_each_member's_sign": {"agree": 2, "disagree": 0}, "on_each_pair's_order": {"agree": 1, "disagree": 0}, "mean_difference": 0.21, "mean_absolute_difference_as_percent_of_the_mean_size": 4.0, "mean_absolute_difference_in_changes_between_members_as_percent_of_their_mean_size": 7.5}, "ωB97M-V against r²SCAN+rVV10": {"on_each_member's_sign": {"agree": 2, "disagree": 0}, "on_each_pair's_order": {"agree": 1, "disagree": 0}, "mean_difference": 0.01, "mean_absolute_difference_as_percent_of_the_mean_size": 0.2, "mean_absolute_difference_in_changes_between_members_as_percent_of_their_mean_size": 1.9}, "RPBE against r²SCAN+rVV10": {"on_each_member's_sign": {"agree": 2, "disagree": 0}, "on_each_pair's_order": {"agree": 1, "disagree": 0}, "mean_difference": 0.07, "mean_absolute_difference_as_percent_of_the_mean_size": 1.3, "mean_absolute_difference_in_changes_between_members_as_percent_of_their_mean_size": 3.7}}}, {"quantity": "the segregation energy from a deep layer to the lowest site in the second outermost layer of the atoms that it replaces, with any cover left in place, in eV", "methods_and_checks": ["Plane-wave PAW DFT on slabs in the DFT code, with no zero-point terms. The structures were relaxed with r²SCAN+rVV10, and any other method is a single point on those. This sort of step missed our check against measurements. Against 6 measured segregation enthalpies on Si(001) and Ge(001), r²SCAN+rVV10 was off by 0.29 eV on average (53% of their mean size), and too low in 4. On the same structures the error was 0.30 eV (53%) in HSE06-D3(BJ), 0.26 eV (47%) in rev-vdW-DF2, 0.28 eV (51%) in RPBE. Of 9 differences over 0.3 eV between those cases, r²SCAN+rVV10 had the right sign in 8, and was off by 0.39 eV (72%) on average. The references are all one laboratory's, from growth that may not have reached equilibrium, and no compound was checked. RPBE has no dispersion term, so can put a state that dispersion binds, as it does a large adsorbed molecule, far too high. The methods' agreement is therefore also counted without it. "], "members": [{"member": "(000-1), with one top atom in four uncovered", "note": "Its own record lists a doubt.", "r²SCAN+rVV10": -0.68, "HSE06-D3(BJ)": -0.61, "rev-vdW-DF2": -0.72, "RPBE": -0.79, "ωB97M-V": -0.71}, {"member": "(0001), with one top atom in four uncovered", "note": "Its own record lists a doubt.", "r²SCAN+rVV10": -0.56, "HSE06-D3(BJ)": -0.55, "rev-vdW-DF2": -0.55, "RPBE": -0.58, "ωB97M-V": -0.53}, {"member": "(0001)-2×2 with N adatoms", "note": "Its own record lists a doubt.", "r²SCAN+rVV10": -6.52, "HSE06-D3(BJ)": -6.28, "rev-vdW-DF2": -6.17, "RPBE": -6.53, "ωB97M-V": -6.59}], "agreement": {"margin": 0.03, "all methods but RPBE": {"on_each_member's_sign": {"agree": 3, "disagree": 0}, "on_each_pair's_order": {"agree": 3, "disagree": 0}}, "all methods": {"on_each_member's_sign": {"agree": 3, "disagree": 0}, "on_each_pair's_order": {"agree": 3, "disagree": 0}}, "HSE06-D3(BJ) against r²SCAN+rVV10": {"on_each_member's_sign": {"agree": 3, "disagree": 0}, "on_each_pair's_order": {"agree": 3, "disagree": 0}, "mean_difference": 0.107, "mean_absolute_difference_as_percent_of_the_mean_size": 4.1, "mean_absolute_difference_in_changes_between_members_as_percent_of_their_mean_size": 3.9}, "rev-vdW-DF2 against r²SCAN+rVV10": {"on_each_member's_sign": {"agree": 3, "disagree": 0}, "on_each_pair's_order": {"agree": 3, "disagree": 0}, "mean_difference": 0.107, "mean_absolute_difference_as_percent_of_the_mean_size": 5.2, "mean_absolute_difference_in_changes_between_members_as_percent_of_their_mean_size": 6.5}, "ωB97M-V against r²SCAN+rVV10": {"on_each_member's_sign": {"agree": 3, "disagree": 0}, "on_each_pair's_order": {"agree": 3, "disagree": 0}, "mean_difference": -0.0233, "mean_absolute_difference_as_percent_of_the_mean_size": 1.7, "mean_absolute_difference_in_changes_between_members_as_percent_of_their_mean_size": 1.7}, "RPBE against r²SCAN+rVV10": {"on_each_member's_sign": {"agree": 3, "disagree": 0}, "on_each_pair's_order": {"agree": 3, "disagree": 0}, "mean_difference": -0.0467, "mean_absolute_difference_as_percent_of_the_mean_size": 1.8, "mean_absolute_difference_in_changes_between_members_as_percent_of_their_mean_size": 1.7}}}]}